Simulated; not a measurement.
{"formula": "Ca4Sb3", "space_group": "I-43d", "property": "orbital make-up of the electronic states", "method": {"name": "r²SCAN+rVV10, with Löwdin's projections of the states", "program": "our DFT code", "known_error": "In our tests on 61 crystals, our DFT code and VASP agreed within 0.05 eV on a centre and 1 point on a share nine times in ten, but another choice of orbitals often changes a share by 10 to 60% of itself, and typically moves a centre by 0.1 eV, or by 0.3 for an early metal's d and 0.7 for a metal's p."}, "notes": ["Our DFT code projects the states on free atoms' orbitals, made orthogonal by Löwdin's method, and our own script averages over energy, so counts and shares are approximate.", "A shell's centre is the mean energy of the middle 80% of its filled states, over all its element's atoms, and its marks are the means around their 10% and 90% points. Its count includes its share of the bonds, so a formally empty shell has one too.", "Energies are from the Fermi level, and states are counted down to −17 eV. A shell may have gaps between its marks, so its centre is a mean and needn't be a level. Weight in a distant band can pull a mark far out, and the centre too.", "Densities of states are of both spins, and are converged to about 5%, except beside narrow peaks and in dips. Those at the Fermi level are averaged over about 0.1 eV, so beside a steep edge they take in its tail.", "The rest of the states lies in shells that aren't named, such as most elements' outer s, or in no orbital, as between the atoms. Most metals' empty p shells aren't projected on, so their neighbours' counts and shares take in part of that weight.", "The empty d shell of Ca is projected on for the shares, and not for the counts.", "The d shell of Ca is wide enough to take in part of the neighbours' states, so its weight at the Fermi level can be too high.", "These states are calculated without spin–orbit coupling, which would split Sb 5p."], "structure": {"cell": {"a": 9.426}, "sites": [["Ca", "16c", 0.0744, 0.0744, 0.0744], ["Sb", "12a", 0.375, 0, 0.25]], "relaxed_in": "r²SCAN+rVV10", "starting_structure": "a calculated one, made by putting other elements into a structure from the Materials Project or the Crystallography Open Database and relaxing it with the learned potential PET-OMat"}, "values": {"filled_shells": {"Sb 5s": {"electrons_per_atom": 1.8, "centre_eV": -8.24, "lower_mark_eV": -8.7, "upper_mark_eV": -7.2}, "Sb 5p": {"electrons_per_atom": 4.8, "centre_eV": -1.31, "lower_mark_eV": -2.6, "upper_mark_eV": -0.3}}, "states_at_the_fermi_level_per_eV_per_atom": 0.74, "mean_states_per_eV_per_atom_in_ranges_from_the_fermi_level": {"−1.5 to 0 eV": 0.94, "−0.3 to 0 eV": 0.71, "0 to 0.3 eV": 0.39, "0 to 1.5 eV": 0.096}, "shares_at_the_fermi_level_percent": {"Sb 5p": 73, "Ca 3d": 24, "the rest": 3}, "states_at_the_fermi_level_per_eV_per_atom_of_its_element": {"Ca 3d": 0.31, "Sb 5s": 0.006, "Sb 5p": 1.25}}, "ground_state": {"method": "r²SCAN+rVV10", "program": "our DFT code", "energy_above_hull_meV_per_atom": 25, "magnetic_order": "none"}, "notes_on_the_results": {"notes": ["Within 1.5 eV of the Fermi level the density of states, per eV and atom and averaged over about 0.1 eV, is highest (1.35) at −0.40 eV. It stays above half of that from −0.93 to −0.23 eV. Within 1.5 eV of the Fermi level it is lowest (0.000) at +1.35 eV.", "The remaining notes are on the crystal's structure and ground state.", "The crystal lies 25 meV per atom above another structure of this formula, one built by analogy with a form of Ca₄As₃, in space group Pbam."]}, "run_times": {"this_property": ["Our DFT code, r²SCAN+rVV10 single point with density of states, 2 runs (14 atoms, 6×6×6 k-mesh, 10×10×10 k-mesh for the density of states): 22 to 25 s each on 16 vCPUs (AMD EPYC).", "Of these, the runs added for the analysis of the shells (methods run: r²SCAN+rVV10) used 5.9 vCPU-minutes.", "Of these, the runs added for the analysis of the Fermi level (methods run: r²SCAN+rVV10) used 6.7 vCPU-minutes.", "A calculation may also rest on runs that weren't added for it."]}}